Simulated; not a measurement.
{"material": "amorphous Al₄₆Ti₂₄Mg₁₅Si₁₅ oxide", "family": "silicate glasses and oxynitrides", "design": {"base": "Al", "second": "Mg", "second_percent": 15, "third": "Ti", "third_percent": 24, "fourth": "Si", "fourth_percent": 15, "nitrogen": 0}, "nominal_atomic_percent": {"Al": 17.56, "Mg": 5.73, "O": 61.83, "Si": 5.73, "Ti": 9.16}, "method": "One cell of this glass, which learned potentials quenched from the melt and DFT then relaxed. One cell's values scatter about the glass's. Springs kept the hot anions from pairing. So fast a quench leaves more disorder than a real glass has, and the composition may really crystallise or unmix. VASP then calculated the cells in r²SCAN+rVV10 at one k-point, without spin. A cell counts as relaxed if no force is over 0.15 eV/Å. A learned potential proposes how the ions follow a strain or a field, and directions in which it slides are pinned. That can leave one cell's modulus a fifth too high. The moduli are Voigt's averages, an upper bound. Neighbours are counted within 1.32 times the cation's usual distance to its three nearest anions, and their means are over the cations. The mean bond length averages each kind of bond's median. The formation energy is from the elements' crystals and molecules, whose runs had their own cutoff and k-meshes, with no correction. The electrons' responses are plain r²SCAN's. The spectrum is of independent electrons on a finer mesh, with the empty bands raised by HSE06's shift. Tauc's line is fitted where α is 30,000 to 200,000 per cm, and no gap is given where it ends well below the cells' lowest transitions. The index is at 633 nm, from ε∞ in a finite field, with that spectrum's dispersion.", "check_against_measurements": {"summary": "Against measurements on dense films and bulk glasses of oxides and oxynitrides, this method's mean error, and its root-mean-square error in a change, were: density 1% low and 5% (45 cases); Young's modulus 18% low and 21% (29 cases); index 1% high and 3% (34 cases); dielectric constant κ 3% low and 37% (76 cases); Tauc gap 13% low and 23% (31 cases, and 1 with no value). Over amorphous materials of all sorts, they were 1% high and 2% for 50 bond lengths, and 1% high and 13% for 53 coordination numbers. No formation energy or thermal conductivity was compared.", "properties": {"density": {"bar": "met", "least_change_taken_as_resolved": "12%"}, "Young's modulus": {"bar": "missed, with an error in a change of 21% (23% among films), against a bar of 11% and 64% for predicting no change", "least_change_taken_as_resolved": "26%"}, "refractive index": {"bar": "missed, with an error in a change of 4.1% among films, against a bar of 3.5% and 19% for predicting no change", "least_change_taken_as_resolved": "7%"}, "dielectric constant κ": {"bar": "missed, with an error in a change of 37% (45% among films), against a bar of 15% and 90% for predicting no change", "least_change_taken_as_resolved": "45%"}, "Tauc gap": {"bar": "missed, with an error in a change of 23%, against a bar of 9% and 39% for predicting no change", "least_change_taken_as_resolved": "26%"}, "mean bond length": {"bar": "missed, with an error in a change of 2.7% among films, against a bar of 2% and 22% for predicting no change", "least_change_taken_as_resolved": "4%"}, "mean coordination number": {"bar": "missed, with an error in a change of 13% (15% among films), against a bar of 10% and 69% for predicting no change", "least_change_taken_as_resolved": "17%"}}}, "atoms_in_the_cell": {"Al": 18, "Mg": 6, "O": 63, "Si": 6, "Ti": 9}, "density_g_per_cm3": 3.204, "youngs_modulus_gpa": 129.865, "mean_coordination": 4.718, "mean_bond_length_angstrom": 1.858, "formation_energy_ev_per_atom": -3.173, "bulk_modulus_gpa": 110.73, "shear_modulus_gpa": 49.775, "failures": [], "structure_from_the_learned_potential": {"cubic_cell_side_angstrom": 10.514, "positions_angstrom": {"Al": [[2.112, 1.755, 9.258], [3.852, 7.047, 6.203], [6.063, 5.466, 4.525], [3.081, 1.971, 1.702], [0.765, 6.977, 7.195], [10.016, 9.694, 4.642], [1.879, 2.922, 4.258], [7.024, 0.367, 8.931], [8.412, 4.055, 2.182], [7.039, 0.289, 4.882], [10.504, 4.02, 0.159], [5.808, 8.764, 7.095], [8.803, 5.651, 6.239], [3.472, 9.952, 0.936], [9.037, 8.801, 0.042], [1.401, 1.28, 6.659], [2.854, 9.265, 8.171], [10.356, 6.423, 2.019]], "Mg": [[2.179, 4.927, 2.369], [2.342, 7.395, 10.189], [10.436, 3.409, 7.856], [7.278, 6.536, 1.183], [4.58, 5.053, 0.26], [9.65, 1.437, 0.216]], "O": [[10.29, 1.192, 7.492], [9.545, 6.812, 7.632], [1.865, 2.957, 2.472], [2.649, 0.98, 0.293], [2.226, 0.374, 8.14], [7.08, 2.054, 5.346], [1.666, 7.964, 8.358], [4.552, 2.679, 7.055], [3.719, 8.934, 9.724], [7.839, 0.712, 10.467], [2.934, 5.538, 9.781], [5.725, 6.712, 10.383], [6.624, 1.873, 2.305], [3.525, 2.334, 4.553], [1.103, 5.277, 7.754], [1.94, 4.672, 4.47], [5.651, 7.037, 7.05], [8.781, 3.475, 3.77], [3.71, 8.707, 4.015], [7.338, 8.802, 0.788], [6.849, 9.098, 5.701], [1.809, 2.804, 7.563], [3.453, 2.943, 9.368], [3.459, 0.457, 2.553], [5.306, 0.007, 0.653], [0.776, 5.316, 1.007], [5.525, 4.193, 9.059], [8.878, 0.534, 4.706], [9.573, 4.667, 9.318], [10.057, 10.275, 0.972], [9.071, 8.308, 4.003], [0.607, 2.578, 9.845], [4.515, 8.47, 1.498], [6.248, 9.263, 8.724], [6.309, 6.909, 2.996], [10.159, 7.987, 1.306], [4.558, 6.394, 4.71], [2.197, 0.182, 5.506], [8.56, 7.004, 10.102], [7.949, 0.288, 7.454], [1.106, 6.637, 3.215], [4.004, 8.791, 6.884], [6.761, 4.362, 1.476], [1.959, 8.921, 1.092], [3.795, 5.494, 7.188], [4.406, 3.163, 1.426], [3.758, 5.938, 1.986], [6.887, 9.83, 3.276], [5.642, 3.89, 3.721], [0.677, 9.709, 3.338], [2.055, 7.051, 5.802], [9.135, 3.88, 6.433], [9.516, 9.475, 8.997], [5.759, 1.495, 8.975], [10.352, 6.15, 5.491], [5.211, 0.57, 5.138], [9.366, 3.127, 1.116], [8.798, 5.755, 2.197], [0.562, 2.22, 5.183], [10.176, 9.347, 6.387], [7.625, 5.521, 7.902], [7.573, 6.29, 5.098], [6.02, 4.42, 6.021]], "Si": [[4.891, 2.731, 8.638], [8.832, 6.037, 8.875], [1.237, 6.095, 4.729], [0.554, 9.318, 1.799], [5.811, 3.26, 2.223], [9.492, 10.261, 7.574]], "Ti": [[5.202, 2.558, 5.363], [7.387, 8.076, 4.184], [5.806, 5.297, 7.546], [5.558, 8.472, 10.388], [9.035, 2.487, 5.164], [4.411, 7.329, 2.943], [2.653, 4.57, 8.247], [3.563, 10.486, 4.394], [6.819, 0.167, 1.503]]}}, "structure_relaxed_by_dft": {"cubic_cell_side_angstrom": 10.508, "positions_angstrom": {"Al": [[2.114, 1.751, 9.253], [3.854, 7.052, 6.196], [6.065, 5.476, 4.504], [3.068, 1.966, 1.699], [0.764, 6.977, 7.184], [10.019, 9.69, 4.645], [1.876, 2.92, 4.264], [7.018, 0.363, 8.932], [8.407, 4.056, 2.181], [7.034, 0.294, 4.868], [10.498, 4.012, 0.159], [5.813, 8.764, 7.092], [8.797, 5.647, 6.233], [3.475, 9.946, 0.934], [9.031, 8.785, 0.047], [1.396, 1.276, 6.658], [2.852, 9.257, 8.168], [10.356, 6.42, 2.014]], "Mg": [[2.184, 4.918, 2.367], [2.336, 7.395, 10.188], [10.432, 3.404, 7.848], [7.27, 6.532, 1.182], [4.579, 5.056, 0.26], [9.643, 1.436, 0.218]], "O": [[10.279, 1.19, 7.492], [9.543, 6.802, 7.631], [1.856, 2.945, 2.479], [2.65, 0.973, 0.29], [2.222, 0.368, 8.136], [7.081, 2.06, 5.343], [1.672, 7.951, 8.354], [4.56, 2.696, 7.056], [3.719, 8.93, 9.722], [7.83, 0.716, 10.467], [2.929, 5.537, 9.778], [5.723, 6.703, 10.375], [6.59, 1.855, 2.321], [3.527, 2.346, 4.56], [1.105, 5.267, 7.724], [1.927, 4.67, 4.466], [5.666, 7.036, 7.036], [8.776, 3.471, 3.768], [3.735, 8.715, 4.024], [7.332, 8.789, 0.791], [6.85, 9.098, 5.691], [1.811, 2.796, 7.565], [3.449, 2.942, 9.37], [3.465, 0.458, 2.551], [5.304, 0.003, 0.642], [0.777, 5.304, 1.013], [5.523, 4.198, 9.063], [8.873, 0.531, 4.702], [9.575, 4.66, 9.313], [10.042, 10.269, 0.975], [9.076, 8.299, 4.0], [0.619, 2.578, 9.845], [4.515, 8.461, 1.5], [6.243, 9.258, 8.725], [6.304, 6.889, 2.995], [10.164, 7.979, 1.296], [4.553, 6.393, 4.704], [2.195, 0.187, 5.502], [8.552, 6.994, 10.1], [7.939, 0.289, 7.452], [1.115, 6.647, 3.207], [4.007, 8.784, 6.887], [6.753, 4.353, 1.47], [1.966, 8.917, 1.095], [3.792, 5.513, 7.19], [4.388, 3.165, 1.426], [3.767, 5.928, 1.984], [6.893, 9.822, 3.271], [5.639, 3.894, 3.715], [0.678, 9.709, 3.338], [2.061, 7.052, 5.797], [9.13, 3.876, 6.43], [9.505, 9.465, 9.001], [5.747, 1.485, 8.975], [10.345, 6.156, 5.488], [5.211, 0.582, 5.123], [9.349, 3.124, 1.109], [8.794, 5.756, 2.194], [0.556, 2.217, 5.188], [10.169, 9.337, 6.388], [7.618, 5.506, 7.891], [7.574, 6.288, 5.088], [6.011, 4.43, 6.002]], "Si": [[4.89, 2.731, 8.644], [8.823, 6.025, 8.869], [1.236, 6.102, 4.723], [0.555, 9.315, 1.796], [5.798, 3.253, 2.218], [9.482, 10.252, 7.578]], "Ti": [[5.209, 2.582, 5.358], [7.389, 8.074, 4.177], [5.793, 5.293, 7.538], [5.552, 8.465, 10.386], [9.028, 2.482, 5.168], [4.404, 7.327, 2.949], [2.648, 4.572, 8.244], [3.565, 10.492, 4.392], [6.816, 0.16, 1.502]]}}, "run_times": ["melt and quench on the learned potential PET-MAD-S 1.6 (with VASP's single points, to correct its pressure), 6 runs (97 to 102 atoms): 2,627 to 8,475 s each on 4 vCPUs (AMD EPYC, Intel Xeon).", "r²SCAN+rVV10 relaxation in VASP, 6 runs (97 to 102 atoms): 273 to 610 s each on 16 vCPUs (AMD EPYC, Intel Xeon).", "r²SCAN response to a field in VASP, 4 runs (100 to 102 atoms): 796 to 1,456 s each on 16 vCPUs (AMD EPYC, Intel Xeon).", "r²SCAN+rVV10 force constants in VASP, 4 runs (100 to 102 atoms): 425 to 799 s each on 16 vCPUs (AMD EPYC, Intel Xeon).", "r²SCAN+rVV10 elastic constants in VASP, 6 runs (97 to 102 atoms): 762 to 1,099 s each on 16 vCPUs (AMD EPYC, Intel Xeon).", "HSE06 levels in VASP, 4 runs (100 to 102 atoms): 114 to 202 s each on 16 vCPUs (AMD EPYC, Intel Xeon).", "r²SCAN optical spectrum in VASP, 4 runs (100 to 102 atoms): 466 to 557 s each on 16 vCPUs (AMD EPYC, Intel Xeon)."]}